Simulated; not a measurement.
{"formula": "Y2Ag", "space_group": "Pnma", "property": "plasma frequency and Fermi velocity", "method": {"name": "r²SCAN", "program": "The DFT code and BoltzTraP2 26.3.1", "known_error": "In our tests on 28 metals, its plasma frequencies missed the measured ones by 13% in the median and were mostly too high, most of all in the magnets Fe and FeSn, at 1.7 and 2.6 times the measured."}, "notes": ["BoltzTraP2 interpolated the bands from 300 irreducible k-points. The sums over the Fermi surface are at 300 K, without spin–orbit coupling. The plasma frequency is Drude's, unscreened. All electrons are taken to have one mean free path λ, which isn't calculated. Correlations that make electrons heavier are left out."], "values": {"plasma_frequency_eV": 1.97, "rms_fermi_velocity_1e5_m_per_s": 2.15, "resistivity_times_mean_free_path_1e-16_ohm_m2": 30.8, "lowest_plasma_frequency_eV": 1.8, "highest_plasma_frequency_eV": 2.26, "resistivity_times_mean_free_path_along_best_axis_1e-16_ohm_m2": 22.9, "resistivity_times_mean_free_path_along_worst_axis_1e-16_ohm_m2": 38.8}, "structure": {"cell": {"a": 7.085, "b": 5.095, "c": 9.022}, "sites": [["Y", "4c", 0.0163, 0.25, 0.1804], ["Y", "4c", 0.1478, 0.25, 0.582], ["Ag", "4c", 0.2391, 0.25, 0.9007]], "relaxed_in": "r²SCAN", "starting_structure": "a calculated one from the Alexandria database"}, "ground_state": {"method": "r²SCAN", "program": "dft", "energy_above_hull_meV_per_atom": 0, "magnetic_order": "none"}, "notes_on_the_results": {"notes": ["The plasma frequency is 2.26 eV along a, 1.81 along c and 1.80 along b, with a root mean square of 1.97. On their own k-mesh, these sums have 0.87 states per eV and atom at the Fermi level.", "The resistivity times λ is 22.9 × 10⁻¹⁶ Ω m² along a, 35.8 along b and 38.8 along c, with a harmonic mean of 30.8."]}, "run_times": {"this_property": ["r²SCAN single point with band energies, 5 runs (12 atoms, 144 k-points): from 10 s (bands at 120 k-points) to 25 s (bands at 320 k-points) on 16 vCPUs (AMD EPYC), summing to 90 s.", "BoltzTraP2, band interpolation and Boltzmann transport, 3 runs (12 atoms, 10 bands): from 3 s (52 irreducible k-points) to 3 s (300 irreducible k-points) on 4 vCPUs (AMD EPYC), summing to 9 s.", "Together these used 25 vCPU-minutes."]}}